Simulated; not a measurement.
{"subject": "A step of wet etching: the Si–O bond of Si(OSi(OH)₃)F₂–OSi(OH)₃, attacked in water by OH⁻, with 3 further water molecules", "context": "The cluster is a free molecule that stands for one site of SiO₂, with no lattice to hold it. The etchant is met in TMAH, KOH and ammonia baths. Clusters and etchants are crossed systematically, so this needn't be a workable etch, and one step's rate isn't a film's etch rate.", "cluster_smiles": "O[Si](O)(O)O[Si:1](F)(F)[O:2][Si](O)(O)O", "etchant_smiles": "[OH-:3]", "numbered_atoms": "1 is the centre, 2 leaves it, and 3 or an atom like it attacks. Protons on N, O, S and halogens are free to move, so the names are of the starting forms.", "total_charge": -1, "method": {"search": "A learned potential (OrbMol-v2), with a correction for the solvent that we fitted to DFT, searched at random for the complexes, intermediates and saddles, with protons passing directly or by way of the other molecules. It kept only paths on which the named etchant breaks the named bond, though a water may bind the centre too, and which leave the cluster's other bonds whole. So an attack by another of the molecules, on another bond or on a capping group may be faster. Most of that search ran on a quicker network that we taught to copy the potential, which then refined the lowest. All structures are closed shells, so no path by way of radicals, or of the solid's own electrons and holes, was searched.", "structures_and_vibrations": "B3LYP-D4 in PySCF, in a C-PCM continuum of water with SMD's radii (but at least 2 Å for metals), then converged the lowest candidates, followed each saddle downhill to both its ends by relaxations in short steps, and gave the vibrations, by differences of its forces. Its basis is def2-SVP on H to F, and def2-TZVP on heavier atoms without the main groups' f functions, with diffuse functions on N, chalcogens and halogens. Every structure, vibration and energy here is from DFT or beyond. ", "energies": "Final energies are single points by PySCF, in the def2-TZVPD basis with density fitting, in SMD's continuum of water at 25 °C, with SMD18's radii for Br and I and at least 2 Å for each metal. Elements past Kr have def2's scalar-relativistic core potentials, and there is no other relativity, no spin–orbit coupling and no counterpoise correction. The second continuum is C-PCM, with 1.2 times the van der Waals radii (1.32 Å for H, and at least 2.4 Å for metals) and no surface tensions. The values in a vacuum are on the same structures. There most ions with two or more negative charges don't bind their last electrons, which only the basis holds in. CCSD(T) is a composite estimate of its basis limit in a vacuum, with ωB97M-V's solvation energy added: Hartree–Fock in quadruple zeta, MP2's correlation extrapolated from triple and quadruple zeta (both by PySCF), and Psi4's DLPNO-CCSD(T) less its local MP2 in triple zeta, with its normal cut-offs, but for a tight one on pairs and looser ones on triples. The bases are jun-cc-pV(n+d)Z for H, B to F and Al to Cl, cc-pwCVnZ for the d block, and aug-cc-pwCVnZ less its highest diffuse shell for the heavier p block, with core potentials from Cu on. The d block's outer cores and the heavier p block's d shells are correlated, and other cores are frozen. On 14 small reactions of ours, the local approximation was 0.014 eV (0.6% of their mean size) from canonical CCSD(T) on average, and at most 0.04 eV (3%), and bound every complex a little too weakly.", "charges_and_bond_orders": "Charges, Wiberg's bond orders (both in intrinsic atomic orbitals) and frontier levels are ωB97M-V's in SMD. Atoms are numbered by their lines in that point's own structure, and angles are in degrees.", "free_energies": "A free energy adds to each method's energy the zero-point and thermal terms of a rigid rotor and harmonic oscillator, with Grimme's free-rotor entropy for soft modes, at 1 mol/L. Each state is the lowest arrangement that was found for it, with no symmetry number or entropy of conformers, so values are for one bond. Changes of conformer and of hydrogen bonds, the moves of protons away from an intermediate's centre or within the reactants' and products' complexes, and a metal's uptake of water are all taken to be fast.", "barriers_and_rates": "The barrier is the largest rise in free energy along the path, from the separate reactants, their complex, or any intermediate that is reached before that rise's top. B3LYP-D4, with estimated thermal terms, judges which minima off the path are so reached. But where such a minimum seemed deep enough to raise the barrier, and its way in lay within about 30 kJ/mol of that top, ωB97M-V at 25 °C settles it for all methods. Every method's barrier is along the path that is lowest by ωB97M-V, which needn't be its own lowest. Rates are Eyring's, with no tunnelling or recrossing. The continuum is that of pure water at 25 °C at every temperature, which is a rough stand-in for a hot or concentrated bath, and its own entropy is counted in the energy. Bringing molecules together costs a gas's entropy here, so a barrier from the separate reactants probably grows too fast with temperature, by roughly 15 kJ/mol in 100 K, and these rates give no reliable activation energy."}, "known_errors": "These calculations missed their check against measurements, in every method. On 31 measured rates of molecules in water, ωB97M-V's barriers are 13 kJ/mol (17%) off on average, which is over a hundredfold in rate. It orders 49 of 53 clearly different pairs of molecules' rates rightly, but its differences are about as far off as the measured ones are large. Against 19 etch rates of Si, Ge and their compounds, each taken as one site's barrier, it's 27 kJ/mol (30%) off, and orders only 16 of 21 clear pairs rightly, so it doesn't predict selectivities. Its 22 activation energies are 30 kJ/mol (51%) too low on average. No molecule tested an oxidation, fluoride's attack on Si, or any bond of Si or Ge but Si–O, and nothing tested HfO₂, ZrO₂, a low-k film or any III–V compound but AlN. For Si–O bonds, ωB97M-V's barriers are 13 kJ/mol (19%) too high on average for four methylsiloxanes with H₃O⁺ and OH⁻, but 30 (30%) too low against six etch rates of silica. Water's own path also runs in such a bath, so a barrier above water's doesn't mean that this etchant slows the step. In our own tests, three new searches in place of the one, with an earlier and less thorough way of following them up, moved 102 barriers by 4 kJ/mol (6%) on average, 13 of them by over 10, and by at most 26. Converging and vibrating the structures again in a triple-zeta basis on every atom moved 21 smaller cases' barriers by 1.2 kJ/mol (1.4%) on average, and by at most 4. The forces leave out the grid's response. Adding it, on a finer grid, moved 34 structures' free energies by 0.3 kJ/mol on average (0.4% of a typical barrier), and by at most 3.", "separate_reactants": {"about": "The zero of every level is the cluster alone at 1 mol/L, and the etchant together with its waters at 1 mol/L, each in the continuum.", "cluster": {"centre": "Si6", "centre's_charge": 2.1, "centre's_neighbours": [{"atoms": "Si6–O9", "group": "O(Si), which leaves", "length_ang": 1.601, "bond_order": 0.76, "charge": -1.02, "hydrogen_bonds_accepted": 0}, {"atoms": "Si6–O5", "group": "O(Si)", "length_ang": 1.601, "bond_order": 0.76, "charge": -1.02, "hydrogen_bonds_accepted": 0, "angle_from_the_leaving_atom": 112}, {"atoms": "Si6–F7", "group": "F", "length_ang": 1.59, "bond_order": 0.66, "charge": -0.57, "hydrogen_bonds_accepted": 0, "angle_from_the_leaving_atom": 110}, {"atoms": "Si6–F8", "group": "F", "length_ang": 1.59, "bond_order": 0.66, "charge": -0.57, "hydrogen_bonds_accepted": 0, "angle_from_the_leaving_atom": 110}], "highest_filled_eV": -11.694, "lowest_empty_eV": 0.412}, "etchant_with_its_waters": {"molecules": "OH⁻ + 3 H₂O", "highest_filled_eV": -9.85}}, "mechanism": "associative: the centre takes a new group, and the bond breaks afterwards", "lowest_path_found": [{"point": "the reactants' complex", "molecules": "Si₃H₅O₈F₂⁻ + 4 H₂O", "free_energy_at_25_C_kJ_per_mol": {"ωB97M-V": -47.0, "PBE0-D3(BJ)": -51.2, "r²SCAN-D4": -55.2, "LC-ωPBE-D3(BJ)": -43.6, "ωB97M-V in C-PCM": -51.5}, "energy_without_thermal_terms_by_ωB97M-V_kJ_per_mol": -125.9, "centre": "Si6", "centre's_charge": 2.07, "centre's_neighbours": [{"atoms": "Si6–O9", "group": "O(Si), which leaves", "length_ang": 1.599, "bond_order": 0.77, "charge": -1.02, "hydrogen_bonds_accepted": 0}, {"atoms": "Si6–O5", "group": "O(Si)", "length_ang": 1.59, "bond_order": 0.8, "charge": -1.03, "hydrogen_bonds_accepted": 0, "angle_from_the_leaving_atom": 115}, {"atoms": "Si6–F7", "group": "F", "length_ang": 1.599, "bond_order": 0.64, "charge": -0.58, "hydrogen_bonds_accepted": 0, "angle_from_the_leaving_atom": 108}, {"atoms": "Si6–F8", "group": "F", "length_ang": 1.599, "bond_order": 0.64, "charge": -0.58, "hydrogen_bonds_accepted": 0, "angle_from_the_leaving_atom": 110}], "imaginary_modes_counted_as_real_per_cm": ["16i"]}, {"point": "saddle 1", "what": "Between the two ends of its descents, Si6–O14 forms and H18 moves from O14 to O1.", "unstable_mode_per_cm": "331i", "that_mode_mostly_changes": ["O1–H18", "O14–H18"], "free_energy_at_25_C_kJ_per_mol": {"ωB97M-V": -25.6, "PBE0-D3(BJ)": -28.1, "r²SCAN-D4": -33.0, "LC-ωPBE-D3(BJ)": -26.3, "ωB97M-V in C-PCM": -30.9}, "energy_without_thermal_terms_by_ωB97M-V_kJ_per_mol": -98.1, "centre": "Si6", "centre's_charge": 1.99, "centre's_neighbours": [{"atoms": "Si6–O9", "group": "O(Si), which leaves", "length_ang": 1.641, "bond_order": 0.69, "charge": -1.02, "hydrogen_bonds_accepted": 0}, {"atoms": "Si6–O5", "group": "O(Si)", "length_ang": 1.638, "bond_order": 0.72, "charge": -1.03, "hydrogen_bonds_accepted": 0, "angle_from_the_leaving_atom": 119}, {"atoms": "Si6–F7", "group": "F", "length_ang": 1.632, "bond_order": 0.6, "charge": -0.59, "hydrogen_bonds_accepted": 0, "angle_from_the_leaving_atom": 120}, {"atoms": "Si6–F8", "group": "F", "length_ang": 1.67, "bond_order": 0.54, "charge": -0.63, "hydrogen_bonds_accepted": 0, "angle_from_the_leaving_atom": 94}, {"atoms": "Si6–O14", "group": "OH₂", "length_ang": 1.971, "bond_order": 0.37, "charge": -0.75, "hydrogen_bonds_accepted": 1, "angle_from_the_leaving_atom": 88}], "other_changing_bonds": [{"atoms": "O1–H18", "length_ang": 1.315, "bond_order": 0.32}, {"atoms": "O14–H18", "length_ang": 1.126, "bond_order": 0.51}]}, {"point": "intermediate 1", "what": "an adduct", "molecules": "Si₃H₇O₉F₂⁻ + 3 H₂O", "free_energy_at_25_C_kJ_per_mol": {"ωB97M-V": -66.9, "PBE0-D3(BJ)": -60.8, "r²SCAN-D4": -67.0, "LC-ωPBE-D3(BJ)": -60.9, "ωB97M-V in C-PCM": -68.2}, "energy_without_thermal_terms_by_ωB97M-V_kJ_per_mol": -157.1, "centre": "Si6", "centre's_charge": 1.95, "centre's_neighbours": [{"atoms": "Si6–O9", "group": "O(Si), which leaves", "length_ang": 1.659, "bond_order": 0.66, "charge": -1.02, "hydrogen_bonds_accepted": 0}, {"atoms": "Si6–O5", "group": "O(Si)", "length_ang": 1.663, "bond_order": 0.66, "charge": -1.02, "hydrogen_bonds_accepted": 0, "angle_from_the_leaving_atom": 117}, {"atoms": "Si6–F7", "group": "F", "length_ang": 1.752, "bond_order": 0.46, "charge": -0.63, "hydrogen_bonds_accepted": 1, "angle_from_the_leaving_atom": 92}, {"atoms": "Si6–F8", "group": "F", "length_ang": 1.734, "bond_order": 0.46, "charge": -0.63, "hydrogen_bonds_accepted": 1, "angle_from_the_leaving_atom": 90}, {"atoms": "Si6–O15", "group": "OH", "length_ang": 1.666, "bond_order": 0.73, "charge": -0.91, "hydrogen_bonds_accepted": 0, "angle_from_the_leaving_atom": 122}]}, {"point": "saddle 2", "what": "Between the two ends of its descents, Si6–O9 breaks.", "unstable_mode_per_cm": "137i", "that_mode_mostly_changes": ["Si6–O9"], "free_energy_at_25_C_kJ_per_mol": {"ωB97M-V": -15.8, "PBE0-D3(BJ)": -11.8, "r²SCAN-D4": -19.9, "LC-ωPBE-D3(BJ)": -7.5, "ωB97M-V in C-PCM": -20.6}, "energy_without_thermal_terms_by_ωB97M-V_kJ_per_mol": -103.9, "centre": "Si6", "centre's_charge": 2.0, "centre's_neighbours": [{"atoms": "Si6–O9", "group": "O(Si), which leaves", "length_ang": 2.338, "bond_order": 0.21, "charge": -1.03, "hydrogen_bonds_accepted": 2}, {"atoms": "Si6–O5", "group": "O(Si)", "length_ang": 1.62, "bond_order": 0.73, "charge": -1.02, "hydrogen_bonds_accepted": 0, "angle_from_the_leaving_atom": 84}, {"atoms": "Si6–F7", "group": "F", "length_ang": 1.641, "bond_order": 0.57, "charge": -0.62, "hydrogen_bonds_accepted": 0, "angle_from_the_leaving_atom": 175}, {"atoms": "Si6–F8", "group": "F", "length_ang": 1.618, "bond_order": 0.6, "charge": -0.57, "hydrogen_bonds_accepted": 0, "angle_from_the_leaving_atom": 80}, {"atoms": "Si6–O14", "group": "OH", "length_ang": 1.618, "bond_order": 0.81, "charge": -0.92, "hydrogen_bonds_accepted": 0, "angle_from_the_leaving_atom": 84}]}, {"point": "the products' complex", "molecules": "Si₂H₃O₅F₂⁻ + SiH₄O₄ + 3 H₂O", "free_energy_at_25_C_kJ_per_mol": {"ωB97M-V": -41.4, "PBE0-D3(BJ)": -47.2, "r²SCAN-D4": -49.6, "LC-ωPBE-D3(BJ)": -37.4, "ωB97M-V in C-PCM": -44.2}, "energy_without_thermal_terms_by_ωB97M-V_kJ_per_mol": -122.8, "centre": "Si6", "centre's_charge": 1.99, "centre's_neighbours": [{"atoms": "Si6–O9", "group": "OH(Si), which leaves", "length_ang": 3.589, "bond_order": 0, "charge": -0.93, "hydrogen_bonds_accepted": 1}, {"atoms": "Si6–O5", "group": "O(Si)", "length_ang": 1.622, "bond_order": 0.7, "charge": -1.03, "hydrogen_bonds_accepted": 0}, {"atoms": "Si6–F7", "group": "F", "length_ang": 1.62, "bond_order": 0.6, "charge": -0.6, "hydrogen_bonds_accepted": 0}, {"atoms": "Si6–F8", "group": "F", "length_ang": 1.621, "bond_order": 0.6, "charge": -0.6, "hydrogen_bonds_accepted": 0}, {"atoms": "Si6–O14", "group": "O", "length_ang": 1.56, "bond_order": 1.05, "charge": -1.11, "hydrogen_bonds_accepted": 1}]}], "barrier": {"at_25_C_kJ_per_mol": {"ωB97M-V": 51.1, "PBE0-D3(BJ)": 49.1, "r²SCAN-D4": 47.0, "LC-ωPBE-D3(BJ)": 53.4, "ωB97M-V in C-PCM": 47.6}, "range_over_the_methods_kJ_per_mol": 6.4, "that_range_as_percent_of_ωB97M-V's_barrier": 13, "by_ωB97M-V_it_runs": "from intermediate 1 to saddle 2", "its_parts_by_ωB97M-V_kJ_per_mol": {"energy_in_a_vacuum": 36.9, "the_continuum": 16.4, "zero_point_energy": -3.3, "thermal_enthalpy": -1.5, "minus_T_times_entropy": 2.7}, "the_same_rise_by_the_structures'_B3LYP-D4_kJ_per_mol": 49.2}, "rates": [{"celsius": 25, "barrier_by_ωB97M-V_kJ_per_mol": 51.1, "log10_of_the_rate_per_second_with_1_mol_per_L_of_etchant": {"ωB97M-V": 3.8, "PBE0-D3(BJ)": 4.2, "r²SCAN-D4": 4.6, "LC-ωPBE-D3(BJ)": 3.4, "ωB97M-V in C-PCM": 4.5}, "log10_of_the_dilute_rate_constant_from_the_separate_reactants_by_ωB97M-V_L_per_mol_s": "so high that the reactants' meeting would limit it"}, {"celsius": 80, "barrier_by_ωB97M-V_kJ_per_mol": 51.6, "log10_of_the_rate_per_second_with_1_mol_per_L_of_etchant": {"ωB97M-V": 5.2, "PBE0-D3(BJ)": 5.5, "r²SCAN-D4": 5.8, "LC-ωPBE-D3(BJ)": 4.9, "ωB97M-V in C-PCM": 5.8}}], "net_reaction": {"about": "That bond's reaction with the neutral reagent, between separate molecules in the continuum with no explicit water, each at 1 mol/L but for water, which is pure. Against eight measured equilibria, ωB97M-V's net reactions are 28 kJ/mol (109%) too favourable for the four in which HF replaces a borate's OH, and 6 (47%) off on average for the rest.", "smiles": "O + O[Si](O)(O)O[Si](F)(F)O[Si](O)(O)O >> O[Si](O)(O)O + O[Si](O)(O)O[Si](O)(F)F", "free_energy_at_25_C_kJ_per_mol": {"ωB97M-V": 4.5, "PBE0-D3(BJ)": 7.0, "r²SCAN-D4": 6.2, "LC-ωPBE-D3(BJ)": 6.0, "CCSD(T)": 5.0, "ωB97M-V in C-PCM": 6.7}, "energy_without_thermal_terms_by_ωB97M-V_kJ_per_mol": 34.1}, "other_saddles_or_held_points": {"about": "These are the structures' own B3LYP-D4 energies, with no thermal terms, above the reactants' complex. None is on the paths above.", "list": [{"between": ["the reactants' complex", "an adduct"], "is_a_saddle": true, "energy_kJ_per_mol": 25.0, "changing_bonds_ang": ["Si–O 2.21"]}, {"between": ["intermediate 1", "an adduct"], "is_a_saddle": true, "energy_kJ_per_mol": 30.0, "changing_bonds_ang": ["O–H 1.19", "O–H 1.06", "O–H 1.23", "O–H 1.43"]}, {"between": ["intermediate 1", "an adduct"], "is_a_saddle": true, "energy_kJ_per_mol": 55.0, "changing_bonds_ang": ["O–H 1.49", "O–H 1.14", "O–H 1.04", "O–H 1.29"]}, {"between": ["the products' complex", "an adduct"], "is_a_saddle": true, "energy_kJ_per_mol": 55.8, "changing_bonds_ang": ["Si–O 2.20"]}]}, "starts_in_the_search": 10570, "series": ["SiF–OSi(OH)₃, with F or OSi(OH)₃ on the centre, in which what changes is the number of OSi(OH)₃ groups on the centre", "Si(OSi(OH)₃)F₂–OSi(OH)₃ with each etchant"], "structures_ang": {"the separate cluster": ["O 1.713 0.472 -1.101", "Si 1.113 -1.050 -1.249", "O 2.067 -2.066 -2.074", "O -0.314 -1.092 -2.022", "O 0.940 -1.526 0.313", "Si 0.172 -1.284 1.698", "F -0.730 -2.546 2.050", "F 1.230 -1.191 2.881", "O -0.737 0.033 1.668", "Si -1.156 1.377 0.821", "O -2.109 2.353 1.693", "O 0.155 2.267 0.473", "O -1.874 0.751 -0.518", "H 1.961 0.957 -1.905", "H 2.995 -2.182 -1.819", "H -1.013 -0.510 -1.654", "H -2.981 2.052 1.988", "H 0.835 1.824 -0.079", "H -2.266 1.359 -1.166"], "the reactants' complex": ["O 0.170 -1.361 -1.513", "Si -0.929 -0.421 -2.168", "O -0.464 0.381 -3.520", "O -2.314 -1.171 -2.653", "O -1.400 0.744 -1.055", "Si -0.938 1.725 0.108", "F -0.584 3.165 -0.489", "F -2.180 2.001 1.076", "O 0.315 1.227 0.968", "Si 1.121 -0.098 1.566", "O 1.110 -0.042 3.186", "O 0.339 -1.417 1.011", "O 2.676 -0.019 1.095", "O 2.648 -0.497 -1.565", "O -1.430 0.043 4.074", "O 1.847 1.735 -2.962", "O -2.276 -1.435 1.916", "H 1.729 -0.913 -1.622", "H 0.351 0.932 -3.408", "H -2.679 -1.849 -2.066", "H 0.209 0.020 3.606", "H 0.241 -1.462 -0.022", "H 2.824 -0.193 0.128", "H 3.262 -1.126 -1.970", "H -1.797 0.937 4.001", "H -1.858 -0.473 3.345", "H 1.691 2.445 -2.321", "H 2.268 1.007 -2.444", "H -1.367 -1.559 1.553", "H -2.583 -2.325 2.145"], "saddle 1": ["O 1.319 -1.081 0.354", "Si 0.587 -1.763 -0.908", "O 0.987 -1.153 -2.370", "O 0.954 -3.365 -0.940", "O -1.038 -1.562 -0.680", "Si -2.074 -0.708 0.259", "F -2.894 -1.445 1.462", "F -3.375 -0.899 -0.769", "O -2.072 0.929 0.141", "Si -1.241 2.286 0.488", "O -0.731 2.225 2.046", "O 0.001 2.489 -0.549", "O -2.185 3.597 0.255", "O -0.669 -0.544 1.632", "O 2.300 1.373 0.049", "O 3.190 -2.348 1.826", "O -0.085 1.231 -3.014", "H 0.327 -0.773 1.160", "H 0.592 -0.276 -2.626", "H 0.689 -3.878 -1.718", "H -0.567 1.303 2.330", "H 0.900 2.114 -0.291", "H -3.054 3.625 0.685", "H -0.789 -1.146 2.383", "H 2.653 1.655 0.906", "H 1.998 0.429 0.183", "H 2.492 -1.910 1.272", "H 2.910 -3.273 1.884", "H -0.115 1.736 -2.167", "H -1.011 1.134 -3.283"], "intermediate 1": ["O 1.162 -1.844 0.142", "Si 1.725 -0.917 -1.100", "O 3.244 -1.325 -1.563", "O 0.821 -1.242 -2.410", "O 1.715 0.635 -0.642", "Si 0.913 1.727 0.323", "F -0.180 2.115 -0.990", "F 2.017 1.436 1.629", "O -0.332 1.133 1.244", "Si -1.683 0.254 1.356", "O -1.437 -1.207 0.636", "O -3.002 0.939 0.695", "O -2.106 0.092 2.932", "O -2.578 1.291 -1.959", "O 1.382 3.325 0.382", "O -1.867 -1.403 -2.072", "O 2.062 -1.100 2.540", "H 1.548 -1.663 1.046", "H 3.987 -0.989 -1.040", "H -0.164 -1.318 -2.325", "H -0.505 -1.525 0.536", "H -2.966 1.100 -0.285", "H -1.440 -0.234 3.554", "H -1.684 1.644 -1.770", "H 0.931 3.877 -0.273", "H -2.417 0.349 -2.186", "H -1.889 -1.463 -1.088", "H -2.340 -2.180 -2.405", "H 2.115 -0.140 2.336", "H 2.969 -1.367 2.756"], "saddle 2": ["O -2.877 1.051 0.145", "Si -1.451 1.790 -0.079", "O -0.336 1.402 1.058", "O -1.832 3.380 -0.042", "O -0.797 1.398 -1.529", "Si 0.452 0.837 -2.394", "F 0.027 1.438 -3.860", "F 0.325 -0.716 -2.830", "O 1.077 -0.190 -0.388", "Si 0.875 -1.745 -0.075", "O 2.097 -2.601 -0.777", "O 0.896 -2.110 1.526", "O -0.598 -2.316 -0.606", "O 1.923 1.509 -2.323", "O -2.724 -1.475 1.007", "O -0.902 -0.552 2.923", "O 3.404 0.973 -0.084", "H -2.868 0.095 0.436", "H 0.345 0.781 0.629", "H -1.134 4.026 -0.225", "H 2.086 -3.565 -0.680", "H 0.280 -1.610 2.111", "H -0.812 -2.111 -1.530", "H 2.506 1.375 -1.538", "H -2.229 -1.276 1.830", "H -2.040 -1.858 0.413", "H -0.842 -0.347 3.868", "H -0.741 0.291 2.439", "H 3.334 1.677 0.578", "H 2.558 0.449 -0.002"], "the products' complex": ["O -1.774 0.135 -0.425", "Si -1.415 1.715 -0.646", "O -0.647 2.373 0.622", "O -2.750 2.651 -0.802", "O -0.562 1.769 -2.028", "Si 0.765 1.523 -2.926", "F 1.032 2.938 -3.669", "F 0.257 0.607 -4.163", "O 1.904 -0.652 -0.308", "Si 1.102 -2.050 -0.569", "O 1.947 -3.129 -1.475", "O 0.805 -2.744 0.881", "O -0.236 -1.810 -1.476", "O 2.040 0.967 -2.219", "O -2.543 -0.765 1.927", "O 1.316 0.946 1.742", "O -0.021 -1.097 2.896", "H -2.114 -0.175 0.467", "H 0.105 1.881 1.049", "H -3.345 2.484 -1.548", "H 2.782 -3.467 -1.119", "H 0.513 -2.180 1.640", "H -0.859 -1.116 -1.143", "H 1.972 0.015 -1.108", "H -3.034 -0.112 2.449", "H -1.675 -0.872 2.390", "H 2.095 1.405 2.089", "H 1.635 0.366 0.996", "H 0.203 -1.318 3.812", "H 0.503 -0.290 2.663"]}, "run_times": ["search by a learned potential (OrbMol-v2) plus a model of solvation (30 atoms): 1,064 s on 32 vCPUs (AMD EPYC).", "convergence of saddles, with the descents to their ends, by B3LYP-D4 in C-PCM water, in PySCF, 6 runs (30 atoms): 650 to 982 s each on 16 vCPUs (AMD EPYC, Intel Xeon).", "relaxation of the lowest candidates by B3LYP-D4 in C-PCM water, in PySCF, 3 runs (30 atoms): 515 to 735 s each on 16 vCPUs (AMD EPYC).", "vibrations by B3LYP-D4 in C-PCM water, in PySCF, 5 runs (30 atoms): 953 to 1,304 s each on 32 vCPUs (AMD EPYC, Intel Xeon).", "def2-TZVPD single points in PySCF, in four functionals in SMD water, and in ωB97M-V also in C-PCM and a vacuum, 7 runs (30 atoms): 1,175 to 1,959 s each on 8 vCPUs (AMD EPYC, Intel Xeon).", "search by a learned potential (OrbMol-v2) plus a model of solvation, 3 runs (11 to 19 atoms): 153 to 298 s each on 16 vCPUs (AMD EPYC).", "relaxation of the lowest candidates by B3LYP-D4 in C-PCM water, in PySCF (19 atoms): 353 s on 8 vCPUs (Intel Xeon).", "vibrations by B3LYP-D4 in C-PCM water, in PySCF, 2 runs (13 to 19 atoms): 144 to 598 s each on 16 vCPUs (AMD EPYC, Intel Xeon).", "relaxation of the lowest candidates by B3LYP-D4 in C-PCM water, in PySCF, 4 runs (3 to 13 atoms): 17 to 459 s each on 4 vCPUs (AMD EPYC).", "vibrations by B3LYP-D4 in C-PCM water, in PySCF, 3 runs (3 to 11 atoms): 7 to 101 s each on 4 vCPUs (AMD EPYC).", "search by a learned potential (OrbMol-v2) plus a model of solvation, 2 runs (3 to 9 atoms): 10 to 208 s each on 4 vCPUs (AMD EPYC).", "def2-TZVPD single points in PySCF, in four functionals in SMD water, and in ωB97M-V also in C-PCM and a vacuum, 5 runs (3 to 19 atoms): 18 to 899 s each on 4 vCPUs (AMD EPYC, Intel Xeon)."]}